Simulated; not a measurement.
{"formula": "CsRb2GdF6", "space_group": "C2/m", "property": "magnetic ordering temperature, exchange couplings and magnons", "method": {"name": "r²SCAN fit to collinear orders' energies, with a classical Monte Carlo", "program": "The DFT code and UppASD 6.0.2", "known_error": "Our tests had too few crystals with such spins to give its error."}, "notes": ["These values belong to the calculated collinear order, which may well not be the real one, and another order would have others.", "The couplings are from the energies of collinear orders, with the relaxed crystal held. 14 runs were made, in cells of up to 40 atoms. The k-meshes have 12 to 24 points.", "The remaining notes are on the crystal's structure and ground state.", "The gap of a halide in r²SCAN is typically 25 to 35% too narrow, by our tests.", "r²SCAN can choose the wrong magnetic order, or give one to a crystal that really has none."], "caution": "The crystal's structure or ground state is in some doubt; see the notes after the results.", "values": {"curie_temperature_K": null}, "structure": {"cell": {"a": 11.615, "b": 6.81, "c": 6.912, "beta": 123.04}, "sites": [["Cs", "2a", 0, 0, 0], ["Rb", "4i", 0.2452, 0, 0.7179], ["Gd", "2d", 0, 0.5, 0.5], ["F", "4i", 0.2993, 0, 0.1618], ["F", "8j", 0.081, 0.2732, 0.3735]], "relaxed_in": "r²SCAN", "starting_structure": "a calculated one from the Alexandria database"}, "ground_state": {"method": "r²SCAN", "program": "dft", "energy_above_hull_meV_per_atom": 38, "magnetic_order": "ferromagnetic", "kind_of_order_is_decided_in_this_method": false}, "notes_on_the_results": {"notes": ["They are fitted to E = −Σ J e·e over pairs of unit vectors, so a positive J favours parallel spins. There are 4 couplings, out to 7.0 Å, which take in those of longer bonds. Of the couplings, 2 are too small to tell from none, and taken as none. The fit misses the energies by 0.00 meV per spin, where those energies span 0.00 meV per spin. The spins are Gd 7.0 μB, by the orders' net moments.", "No coupling reaches 0.01 meV, so its spins are as good as free, and there are no values.", "The remaining notes are on the crystal's structure and ground state.", "The magnetic order is undecided, since the lowest states are too close to rank with confidence."]}, "run_times": {"this_property": ["r²SCAN single point, 8 runs (spin-polarised): from 6 s (20 atoms, 24 k-points) to 20 s (40 atoms, 12 k-points) on 16 vCPUs, summing to 95 s.", "r²SCAN single point, 6 runs (20 atoms, 24 k-points, spin-polarised): 21 to 27 s each on 4 vCPUs (Intel Xeon), summing to 2.5 min.", "Together these used 35 vCPU-minutes."]}}